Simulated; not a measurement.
{"formula": "MgSe2", "space_group": "C2/m", "property": "electric field gradients and quadrupole couplings", "method": {"name": "r²SCAN+rVV10", "program": "dft", "known_error": "In our tests on 74 crystals, 83 quadrupole couplings of various elements lay typically 10% from the measured ones, and within 25% four times in five, though small ones can be far off."}, "notes": ["The gradients are for atoms at rest. Vzz is the tensor's principal value of largest size. A coupling is the size of eQVzz/h, for the isotope's tabulated quadrupole moment Q (Stone, IAEA, INDC(NDS)-0833, 2021)."], "caution": "The crystal's structure or ground state is in some doubt; see the notes after the results.", "values": {"sites": {"Mg": {"Vzz_1e21_V_per_m2": 0.57, "asymmetry": 0.41, "Vzz_axis": "at 56° to its shortest bond (to Se)", "isotope": "25Mg", "quadrupole_coupling_size_MHz": 2.73, "highest_NQR_line_MHz": 0.795}, "Se": {"Vzz_1e21_V_per_m2": 54.7, "asymmetry": 0.01}}}, "structure": {"cell": {"a": 6.886, "b": 4.328, "c": 5.425, "beta": 115.58}, "sites": [["Mg", "2a", 0, 0, 0], ["Se", "4i", 0.4385, 0, 0.2584]], "relaxed_in": "r²SCAN+rVV10", "starting_structure": "a calculated one from the Alexandria database"}, "ground_state": {"method": "r²SCAN+rVV10", "program": "dft", "energy_above_hull_meV_per_atom": 130, "magnetic_order": "none"}, "notes_on_the_results": {"notes": ["The remaining notes are on the crystal's structure and ground state.", "The crystal lies 130 meV per atom above another structure of this formula, one from the Materials Project in space group Pa-3.", "In r²SCAN+rVV10, a gap as narrow as this crystal's is often half the real one, or less."]}, "run_times": {"this_property": ["r²SCAN+rVV10 single point with electric field gradients (3 atoms, 567 k-points): 12 s on 4 vCPUs (Intel Xeon)."]}}